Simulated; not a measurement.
{"formula": "Mg4Ir7Sb6", "space_group": "Im-3m", "property": "Mössbauer parameters", "of": {"nucleus": "121Sb"}, "method": {"name": "r²SCAN", "program": "dft", "known_error": "In our tests its isomer shifts missed 16 measured ones by 0.5 mm/s on average, and its quadrupole couplings missed 83 measured ones of various elements, three of them Sb's, by 10% in the median."}, "notes": ["The parameters are for atoms at rest. Velocities are for the γ ray of 37.13 keV. The coupling is eQVzz, for the ground level's tabulated quadrupole moment Q of −543 mb (Stone, IAEA, INDC(NDS)-0833, 2021).", "The isomer shift is against InSb, from the density at the nucleus by a straight line that is fitted to the measured shifts of 16 sites. In our tests that line put InSb itself at +0.47 mm/s, and not at zero. How well it ranks similar crystals hasn't been tested.", "Spin–orbit coupling is left out, which can move the gradients at and beside Ir and Sb. In our tests it moved some heavy elements' by next to nothing, and Bi's in Bi₂Se₃ by over half."], "values": {"sites": {"Sb": {"isomer_shift_mm_per_s": 2.43, "quadrupole_coupling_mm_per_s": 0.96, "Vzz_1e21_V_per_m2": -2.2, "asymmetry": 0, "Vzz_axis": "along ⟨100⟩ (towards a neighbouring Ir)"}}}, "structure": {"cell": {"a": 8.523}, "sites": [["Mg", "8c", 0.25, 0.25, 0.25], ["Ir", "2a", 0, 0, 0], ["Ir", "12d", 0.25, 0, 0.5], ["Sb", "12e", 0.3132, 0, 0]], "relaxed_in": "r²SCAN", "starting_structure": "a guess, made by putting other elements into another crystal's structure, and relaxing or resizing it with learned potentials"}, "ground_state": {"method": "r²SCAN", "program": "dft", "energy_above_hull_meV_per_atom": 64, "magnetic_order": "none"}, "notes_on_the_results": {"notes": ["By Löwdin's projections, Sb's valence shell holds 1.61 s and 3.68 p electrons, of which the p orbital along the axis of Vzz holds 1.18 electrons, and the two across it 1.25 each on average. These counts move charge from anions to cations, so they compare only between sites with like neighbours, and to about 0.03 electron. In our tests an imbalance of under 0.2 electron followed the gradient poorly. In a few test crystals an s electron was worth about −19 mm/s of shift, and a p electron +1."]}, "run_times": {"this_property": ["r²SCAN single point with electric field gradients (17 atoms, 9×9×9 k-mesh): 12 s on 16 vCPUs (Intel Xeon).", "r²SCAN single point with electric field gradients (17 atoms, 7×7×7 k-mesh): 39 s on 4 vCPUs (Intel Xeon).", "r²SCAN single point (17 atoms, 7×7×7 k-mesh): 33 s on 4 vCPUs (Intel Xeon).", "Together these used 8.0 vCPU-minutes."]}}